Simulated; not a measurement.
{"formula": "Zr4CuZn", "space_group": "P4/mmm", "property": "orbital make-up of the electronic states", "method": {"name": "r²SCAN, with Löwdin's projections of the states", "program": "our DFT code", "known_error": "In our tests on 61 crystals, our DFT code and VASP agreed within 0.05 eV on a centre and 1 point on a share nine times in ten, but another choice of orbitals often changes a share by 10 to 60% of itself, and typically moves a centre by 0.1 eV, or by 0.3 for an early metal's d and 0.7 for a metal's p."}, "notes": ["Our DFT code projects the states on free atoms' orbitals, made orthogonal by Löwdin's method, and our own script averages over energy, so counts and shares are approximate.", "A shell's centre is the mean energy of the middle 80% of its filled states, over all its element's atoms, and its marks are the means around their 10% and 90% points. Its count includes its share of the bonds, so a formally empty shell has one too.", "In our tests against measurement (in arXiv:1505.05245 and arXiv:2007.11150), r²SCAN put the d states of Zn and Cd 1.6 to 3.2 eV too high.", "Energies are from the Fermi level, and states are counted down to −12 eV, or −17 for Zr 4d and Zn 3d. A shell may have gaps between its marks, so its centre is a mean and needn't be a level. Weight in a distant band can pull a mark far out, and the centre too.", "Densities of states are of both spins, and are converged to about 5%, except beside narrow peaks and in dips. Those at the Fermi level are averaged over about 0.1 eV, so beside a steep edge they take in its tail.", "The rest of the states lies in shells that aren't named, such as most elements' outer s, or in no orbital, as between the atoms. Most metals' empty p shells aren't projected on, so their neighbours' counts and shares take in part of that weight."], "structure": {"cell": {"a": 3.254, "c": 11.24}, "sites": [["Zr", "2g", 0, 0, 0.3421], ["Zr", "2h", 0.5, 0.5, 0.151], ["Cu", "1a", 0, 0, 0], ["Zn", "1d", 0.5, 0.5, 0.5]], "relaxed_in": "r²SCAN", "starting_structure": "a calculated one from the Open Quantum Materials Database"}, "values": {"filled_shells": {"Zr 4d": {"electrons_per_atom": 3.2, "centre_eV": -1.66, "lower_mark_eV": -3.9, "upper_mark_eV": -0.5}, "Cu 3d": {"electrons_per_atom": 9.7, "centre_eV": -3.5, "lower_mark_eV": -3.9, "upper_mark_eV": -2.6}, "Zn 3d": {"electrons_per_atom": 9.9, "centre_eV": -7.42, "lower_mark_eV": -7.6, "upper_mark_eV": -7.3}}, "states_at_the_fermi_level_per_eV_per_atom": 0.79, "mean_states_per_eV_per_atom_in_ranges_from_the_fermi_level": {"−1.5 to 0 eV": 0.93, "−0.3 to 0 eV": 0.59, "0 to 0.3 eV": 1.0, "0 to 1.5 eV": 1.02}, "shares_at_the_fermi_level_percent": {"Zr 4d": 71, "Cu 3d": 2, "the rest": 26}, "states_at_the_fermi_level_per_eV_per_atom_of_its_element": {"Zr 4d": 0.84, "Cu 3d": 0.11, "Zn 3d": 0.014}}, "ground_state": {"method": "r²SCAN", "program": "our DFT code", "energy_above_hull_meV_per_atom": 11, "magnetic_order": "none"}, "notes_on_the_results": {"notes": ["Within 1.5 eV of the Fermi level the density of states, per eV and atom and averaged over about 0.1 eV, is highest (1.81) at the upper end of that range. Within 1.5 eV of the Fermi level it is lowest (0.42) at −0.35 eV."]}, "run_times": {"this_property": ["Our DFT code, r²SCAN single point with density of states (6 atoms, 484 k-points, 2,400-point k-mesh for the density of states): 33 s on 4 vCPUs (AMD EPYC)."]}}